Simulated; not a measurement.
{"material": "amorphous SiO₂/largely crystalline HfO₂ with an oxide layer of 75% Ba and 25% V", "family": "dipole layers between amorphous silica and largely crystalline hafnia", "design": {"dopant": "V", "codopant": "Ba", "share": 75}, "added_cations_1e14_per_cm2": {"Ba": 5.44, "V": 1.81}, "method": "Learned potentials made this structure. NEP89 quenched the two films, and PET-MAD relaxed them, and then, with every mass set to 25 u, melted the middle of the stack at 5000 K, held it at 3200 K for 4.5 ps, cooled it to 1400 K in 9 ps and then to 100 K, and relaxed it. r²SCAN at 500 eV (PAW, Γ point, dipole correction) then relaxed it for up to 12 steps, towards 0.12 eV/Å. Atoms tagged 0 stayed where the potentials put them, and those tagged 2 moved as one body. The undoped stacks' and crystalline oxides' values were calculated beforehand in the DFT code, with the same PAW files. A threshold shift is the vacuum step of a blank, which is the same stack with a layer of HfO₂, less this stack's.", "check_against_measurements": "This method missed its check: for six elements, differences between mean shifts were 0.32 V off, where 0.25 was allowed and predicting no change gives 0.44. That supports a large change's direction, and not its size. The other quantities are unchecked. No measured shift was compared for Ba. No measured shift was compared for V.", "limits": "There is no silicon channel, gate metal or fixed charge, and the layer was put at the interface by hand. The potentials have no explicit long-range electrostatics. PET-MAD's energies favour large dipoles more than r²SCAN's do, so it probably exaggerates differences between layers. The slab's free faces can set its gap. The melt's height is fixed by an assumed volume for each oxide, which the added thickness mostly repeats.", "note": "This is one small glass. Its step scatters from glass to glass by 0.6 to 1.2 V, depending on the layer, so only the mean of many is a prediction. A state's shares are as the DFT code divides it among the atoms, and another division would give other shares.", "zero_of_the_shifts": "The blank only adds HfO₂ to HfO₂, which should shift nothing, yet its vacuum step lies 0.26 ± 0.05 V from that of the stack with no layer, for an unknown cause. So the zero of these shifts is unsure by about that much, and those from the blank were mostly more negative than the measured ones.", "threshold_shift_of_all_cells_V": {"mean": -1.229, "standard_error": 0.091, "cells": 128, "mean_from_the_stack_with_no_layer": -0.965}, "r2SCAN": {"vacuum_step_hafnia_less_silica_eV": -1.762, "slab_gap_eV": 2.564, "highest_filled_state_shares": {"O": 0.96, "Si": 0.04, "Hf": 0.0, "V": 0.0, "Ba": 0.0}, "lowest_empty_state_shares": {"O": 0.29, "Si": 0.0, "Hf": 0.03, "V": 0.67, "Ba": 0.01}, "threshold_shift_V": 0.995, "largest_force_left_eV_per_angstrom": 0.104, "dopants": {"Ba": {"effective_coordination_number": 5.59, "oxygen_bond_angstrom": 2.712, "share_of_its_oxygens_on_Si": 0.48, "share_of_its_oxygens_on_Hf": 0.45}, "V": {"effective_coordination_number": 3.75, "oxygen_bond_angstrom": 1.701, "share_of_its_oxygens_on_Si": 0.12, "share_of_its_oxygens_on_Hf": 0.5}}, "Si_O_Si_bridges": 44, "oxygens_on_one_Si": 9, "O_O_bonds": 0}, "structure_from_the_learned_potentials": {"cell_angstrom": [10.5, 10.5, 30.0], "elements": "O Si Si O O Si Si O O Si O O O O O O Si Si O O O O O Si O O O O O Si O O Si Si Si O O O O O Si O Si O O Si O Si O O O O O O Si Si Si O Si O Si O O O O O Si Si Si O O O O O Hf O O O O O Hf O Hf O Hf O O O O Hf O O O O O Hf O Hf Hf O Hf O O Hf Hf O O O O Hf O O Hf O O Hf Hf O Hf Hf O Hf Hf O O O Hf O O O O Hf O Hf O O Hf Hf O O O O O O O O O V Ba O O O Ba O O O V Ba Ba Ba O O Ba", "tags": "1000100101101101111100110000111110100111001011001001100111001011001001112222122121212212112222211222212112121122122112121111112121122112221111111111111111111111111", "positions_angstrom": [[0.224, 4.106, 10.078], [0.858, 0.258, 6.681], [0.683, 7.931, 6.333], [0.767, 7.976, 7.964], [5.294, 7.104, 15.025], [5.648, 7.048, 6.588], [1.409, 3.101, 6.746], [5.246, 5.597, 11.911], [6.904, 7.275, 5.536], [2.512, 0.943, 11.607], [0.367, 8.214, 12.149], [8.52, 2.298, 8.209], [5.515, 2.78, 11.915], [3.972, 0.933, 10.846], [2.857, 6.079, 8.053], [2.561, 1.874, 12.939], [1.838, 8.499, 12.779], [5.501, 1.366, 11.153], [9.14, 5.196, 12.013], [2.199, 8.44, 9.744], [10.346, 3.455, 6.488], [1.143, 9.414, 5.799], [10.236, 5.098, 17.031], [9.764, 9.367, 11.61], [4.306, 6.373, 5.932], [8.108, 4.556, 6.987], [7.948, 8.412, 7.62], [8.141, 2.042, 5.736], [8.197, 8.747, 11.636], [7.603, 2.596, 9.512], [5.696, 8.061, 11.983], [3.266, 7.666, 12.651], [4.307, 6.905, 11.452], [8.178, 8.204, 6.0], [6.659, 9.151, 11.245], [1.36, 10.481, 8.204], [1.685, 6.778, 5.805], [2.551, 3.611, 11.073], [6.516, 9.34, 9.65], [6.335, 8.483, 17.392], [8.206, 0.493, 6.289], [6.148, 6.028, 7.736], [2.445, 3.533, 12.745], [6.993, 0.261, 7.384], [3.833, 4.071, 13.454], [7.064, 9.911, 17.612], [1.627, 2.932, 8.333], [8.802, 3.104, 6.812], [10.152, 9.453, 10.008], [5.395, 8.51, 7.317], [6.852, 3.969, 9.238], [8.568, 3.041, 10.734], [4.549, 7.441, 9.865], [9.749, 0.4, 6.803], [2.838, 5.842, 6.459], [1.46, 3.07, 9.964], [9.249, 4.609, 10.565], [1.371, 1.505, 10.564], [6.639, 9.308, 8.052], [1.596, 1.596, 6.113], [5.304, 4.19, 12.743], [2.412, 4.269, 6.173], [3.631, 10.204, 19.021], [6.486, 1.5, 9.872], [9.667, 7.594, 5.81], [8.064, 9.692, 5.294], [3.006, 7.006, 9.439], [0.899, 9.18, 9.054], [7.376, 5.182, 8.304], [8.599, 5.6, 9.365], [1.182, 4.069, 13.513], [2.88, 6.142, 10.802], [4.656, 6.576, 22.894], [4.326, 8.325, 24.705], [3.177, 10.076, 24.279], [7.135, 4.826, 24.659], [8.641, 8.443, 20.649], [9.579, 8.329, 24.702], [7.177, 10.079, 22.7], [0.792, 3.347, 19.016], [0.514, 1.326, 23.173], [0.928, 6.591, 19.028], [5.77, 4.825, 23.181], [4.687, 4.857, 17.238], [3.18, 3.075, 24.277], [1.882, 4.831, 24.655], [3.32, 1.306, 21.007], [7.183, 6.57, 22.698], [6.078, 2.918, 19.064], [7.569, 10.138, 20.636], [4.653, 3.076, 22.886], [4.652, 10.079, 22.895], [9.905, 6.579, 22.889], [1.881, 1.326, 24.645], [9.578, 4.831, 24.706], [2.051, 10.123, 20.55], [3.276, 5.025, 20.382], [8.433, 6.576, 24.282], [5.768, 1.328, 23.184], [9.576, 1.322, 24.701], [8.432, 3.077, 24.287], [6.055, 4.747, 21.004], [1.928, 3.08, 22.693], [2.033, 3.01, 20.543], [4.852, 4.581, 19.249], [7.184, 3.076, 22.701], [6.185, 10.306, 19.036], [9.904, 3.08, 22.897], [0.866, 1.34, 21.027], [5.66, 6.612, 16.826], [9.898, 10.076, 22.884], [7.137, 8.326, 24.651], [10.112, 4.957, 19.371], [1.928, 10.073, 22.692], [1.932, 6.576, 22.693], [7.482, 3.069, 20.573], [7.427, 6.602, 20.523], [4.322, 1.33, 24.705], [4.789, 8.486, 19.178], [3.18, 6.575, 24.28], [8.544, 3.721, 18.484], [4.696, 1.338, 19.614], [2.102, 6.631, 20.668], [8.806, 6.59, 18.995], [0.802, 4.865, 21.082], [0.18, 8.223, 16.963], [0.519, 4.83, 23.178], [8.518, 9.711, 18.343], [1.885, 8.328, 24.649], [9.187, 8.418, 14.709], [0.776, 8.313, 21.02], [8.432, 10.075, 24.281], [7.134, 1.33, 24.66], [10.096, 8.304, 19.081], [6.082, 8.373, 20.924], [4.325, 4.822, 24.7], [0.518, 8.33, 23.174], [5.766, 8.327, 23.181], [10.461, 0.155, 15.593], [6.076, 1.322, 21.121], [5.915, 6.458, 19.112], [8.522, 1.364, 20.312], [6.183, 0.089, 11.976], [3.329, 8.201, 20.538], [1.616, 8.497, 14.433], [7.395, 5.476, 16.426], [6.796, 0.486, 16.49], [8.7, 4.424, 16.883], [2.025, 6.225, 16.294], [3.917, 7.459, 17.703], [2.314, 9.97, 12.248], [3.543, 2.891, 19.045], [4.761, 9.295, 14.241], [0.783, 9.935, 19.044], [9.817, 0.214, 12.4], [6.47, 4.198, 13.829], [0.05, 9.009, 15.408], [7.708, 6.547, 13.46], [5.918, 2.931, 15.913], [10.057, 1.37, 17.89], [8.697, 3.121, 15.842], [8.604, 4.787, 20.793], [9.644, 2.529, 13.299]]}, "structure_after_r2SCAN": {"cell_angstrom": [10.5, 10.5, 30.0], "elements": "O Si Si O O Si Si O O Si O O O O O O Si Si O O O O O Si O O O O O Si O O Si Si Si O O O O O Si O Si O O Si O Si O O O O O O Si Si Si O Si O Si O O O O O Si Si Si O O O O O Hf O O O O O Hf O Hf O Hf O O O O Hf O O O O O Hf O Hf Hf O Hf O O Hf Hf O O O O Hf O O Hf O O Hf Hf O Hf Hf O Hf Hf O O O Hf O O O O Hf O Hf O O Hf Hf O O O O O O O O O V Ba O O O Ba O O O V Ba Ba Ba O O Ba", "tags": "1000100101101101111100110000111110100111001011001001100111001011001001112222122121212212112222211222212112121122122112121111112121122112221111111111111111111111111", "positions_angstrom": [[0.266, 4.188, 10.054], [0.858, 0.258, 6.681], [0.683, 7.931, 6.333], [0.767, 7.976, 7.964], [5.27, 7.331, 14.81], [5.648, 7.048, 6.588], [1.409, 3.101, 6.746], [5.257, 5.65, 11.829], [6.904, 7.275, 5.536], [2.552, 0.989, 11.496], [0.338, 8.223, 12.065], [8.52, 2.298, 8.209], [5.502, 2.824, 11.81], [3.989, 0.976, 10.69], [2.857, 6.079, 8.053], [2.725, 1.85, 12.87], [1.823, 8.557, 12.631], [5.504, 1.405, 11.068], [9.202, 5.264, 11.994], [2.171, 8.426, 9.764], [10.346, 3.455, 6.488], [1.143, 9.414, 5.799], [10.341, 5.451, 16.77], [9.743, 9.392, 11.553], [4.306, 6.373, 5.932], [8.108, 4.556, 6.987], [7.948, 8.412, 7.62], [8.141, 2.042, 5.736], [8.167, 8.806, 11.596], [7.648, 2.627, 9.518], [5.66, 8.115, 11.945], [3.241, 7.71, 12.58], [4.302, 6.948, 11.41], [8.178, 8.204, 6.0], [6.626, 9.199, 11.223], [1.36, 10.481, 8.204], [1.685, 6.778, 5.805], [2.6, 3.621, 11.041], [6.481, 9.37, 9.638], [6.46, 8.872, 17.057], [8.206, 0.493, 6.289], [6.148, 6.028, 7.736], [2.527, 3.511, 12.711], [6.993, 0.261, 7.384], [3.904, 4.097, 13.409], [7.223, 10.266, 17.344], [1.627, 2.932, 8.333], [8.802, 3.104, 6.812], [10.122, 9.486, 9.958], [5.395, 8.51, 7.317], [6.852, 3.969, 9.238], [8.62, 3.1, 10.72], [4.527, 7.471, 9.826], [9.749, 0.4, 6.803], [2.838, 5.842, 6.459], [1.47, 3.123, 9.948], [9.29, 4.675, 10.548], [1.344, 1.572, 10.56], [6.639, 9.308, 8.052], [1.596, 1.596, 6.113], [5.342, 4.24, 12.631], [2.412, 4.269, 6.173], [3.799, 10.594, 18.747], [6.568, 1.496, 9.862], [9.667, 7.594, 5.81], [8.064, 9.692, 5.294], [2.993, 7.004, 9.426], [0.899, 9.18, 9.054], [7.376, 5.182, 8.304], [8.593, 5.629, 9.354], [1.256, 3.991, 13.491], [2.881, 6.139, 10.786], [4.881, 6.965, 22.612], [4.551, 8.714, 24.423], [3.403, 10.465, 23.997], [7.36, 5.215, 24.377], [8.834, 8.816, 20.41], [9.804, 8.718, 24.42], [7.403, 10.468, 22.418], [0.958, 3.72, 18.739], [0.739, 1.715, 22.891], [1.11, 6.955, 18.751], [5.996, 5.214, 22.899], [4.791, 5.234, 17.024], [3.406, 3.464, 23.995], [2.108, 5.22, 24.373], [3.504, 1.687, 20.742], [7.409, 6.959, 22.416], [6.247, 3.296, 18.784], [7.754, 10.506, 20.345], [4.879, 3.465, 22.604], [4.877, 10.467, 22.613], [10.13, 6.968, 22.608], [2.106, 1.715, 24.363], [9.803, 5.22, 24.424], [2.227, 10.505, 20.255], [3.463, 5.412, 20.134], [8.659, 6.965, 24.0], [5.994, 1.717, 22.902], [9.801, 1.711, 24.419], [8.657, 3.466, 24.006], [6.263, 5.128, 20.728], [2.153, 3.469, 22.411], [2.211, 3.395, 20.259], [5.029, 4.96, 19.011], [7.409, 3.465, 22.419], [6.345, 10.672, 18.754], [10.129, 3.469, 22.615], [1.053, 1.725, 20.743], [5.776, 6.965, 16.593], [10.123, 10.465, 22.602], [7.362, 8.714, 24.369], [10.291, 5.332, 19.106], [2.153, 10.462, 22.41], [2.158, 6.964, 22.411], [7.68, 3.453, 20.284], [7.622, 6.987, 20.256], [4.548, 1.719, 24.423], [4.955, 8.872, 18.919], [3.405, 6.964, 23.998], [8.679, 4.1, 18.277], [4.873, 1.717, 19.358], [2.293, 7.019, 20.385], [8.979, 6.961, 18.737], [1.001, 5.254, 20.802], [0.264, 8.54, 16.749], [0.744, 5.219, 22.896], [8.657, 10.04, 18.108], [2.11, 8.717, 24.368], [9.163, 8.653, 14.58], [0.974, 8.693, 20.74], [8.657, 10.464, 23.999], [7.36, 1.719, 24.378], [10.272, 8.669, 18.82], [6.278, 8.768, 20.648], [4.55, 5.211, 24.418], [0.743, 8.718, 22.892], [5.992, 8.716, 22.899], [10.478, 0.435, 15.354], [6.274, 1.7, 20.837], [6.084, 6.848, 18.859], [8.707, 1.739, 20.028], [6.135, 0.137, 11.948], [3.519, 8.591, 20.283], [1.617, 8.684, 14.282], [7.501, 5.839, 16.184], [7.026, 0.888, 16.258], [8.798, 4.787, 16.665], [2.182, 6.52, 16.072], [4.051, 7.836, 17.485], [2.319, 10.003, 12.068], [3.716, 3.274, 18.788], [4.619, 9.522, 14.063], [0.948, 10.318, 18.761], [9.842, 0.219, 12.363], [6.555, 4.266, 13.66], [0.05, 9.28, 15.192], [7.721, 6.652, 13.36], [5.938, 3.192, 15.792], [10.164, 1.743, 17.619], [8.774, 3.464, 15.663], [8.809, 5.168, 20.551], [9.648, 2.541, 13.242]]}, "run_times": ["melt and quench of 2 cells with the learned potential PET-MAD, 64 runs (163 atoms): 2,195 to 5,053 s each on 4 vCPUs (AMD EPYC, Intel Xeon).", "r²SCAN relaxation, 128 runs (163 atoms): 127 to 901 s each on 16 vCPUs (AMD EPYC, Intel Xeon).", "HSE06 single point, 4 runs (163 atoms): 440 to 866 s each on 16 vCPUs (AMD EPYC, Intel Xeon)."]}